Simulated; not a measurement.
{"formula": "TlPt2Se3", "space_group": "P-3m1", "property": "point defect", "of": {"defect": "Tl vacancy"}, "method": {"name": "HSE06 supercell at one k-point, with the atoms held where r²SCAN left them after a search in PBEsol, and corrected for its size", "program": "VASP 6.6.1, with our DFT code for the band gap and the permittivities, and pydefect 0.10.1 for the correction"}, "notes": ["Charges from +3 to −1 were calculated, in a supercell of 48 atoms whose images lie 9.6 Å apart. There, at one mean-value k-point, away from Γ, VASP relaxed eleven defect structures with PBEsol, and then, with r²SCAN, the best at each charge that the defect held. A relaxation stops, often at its first step in the second functional, once it is predicted to gain under 4 meV more in the first or 8 meV in the second, and that gain is counted. One that runs out of steps may have up to 50 meV left. The size correction (after Kumagai and Oba) uses a static permittivity of 18 to 20 by axis.", "This method can miss carriers that trap themselves on low-spin Co in its oxides, so it may miss one on Pt here, and a shallow level may in truth be deep.", "A shallow level's depth isn't the hybrid's own, since the model takes its mass and permittivity from the study in r²SCAN."], "caution": "The crystal's structure or ground state is in some doubt; see the notes after the results.", "structure": {"cell": {"a": 7.465, "c": 6.019}, "sites": [["Tl", "2d", "1/3", "2/3", 0.3448], ["Pt", "1a", 0, 0, 0], ["Pt", "3e", 0.5, 0, 0], ["Se", "6i", 0.1695, 0.8305, 0.7916]], "relaxed_in": "r²SCAN", "starting_structure": "a calculated one from the Materials Project"}, "values": {"host_band_gap_eV": 0.99, "stable_charges": [0, -1], "transition_levels": [{"charges": "0/-1", "above_valence_band_eV": 0.01, "below_conduction_band_eV": 0.98, "kind": "shallow acceptor"}]}, "ground_state": {"method": "r²SCAN", "program": "our DFT code", "energy_above_hull_meV_per_atom": 0, "magnetic_order": "none"}, "notes_on_the_results": {"notes": ["VASP then ran HSE06 on two of the defect's structures and on the perfect cell, with the atoms held. Those are the states that were stable in r²SCAN or might become so, and the hybrid hasn't tested any other charge. The valence-band top is the perfect cell's highest level, moved by r²SCAN's step from its k-point to the true top, and the gap of 1.0 eV is HSE06's by our DFT code. These values leave out spin–orbit coupling, which narrows the ground state's gap by 0.03 eV.", "As the Fermi level rises through the gap, the defect's charge goes from 0 to −1. (0/−1) is shallow: no deeper state of its hole was found, and a hydrogen-like model with a calculated band mass of 0.32 free-electron masses binds it by roughly 0.011 eV. No positive state was found to be stable in the gap.", "Counting from the valence-band top, the study from r²SCAN's energies, in the same gap, has (0/−1) shallow, about 0.011 eV from the valence-band top by a hydrogen-like model.", "At a charge of −1, its 3 nearest Pt (at first 2.99 Å away) move about 0.05 Å outwards, and its 3 nearest Se (at first 3.42 Å away) move by under 0.05 Å on average.", "The remaining notes are on the crystal's structure and ground state.", "Without spin–orbit coupling, a narrow gap in r²SCAN of a compound of Sb, Te, Hg or Tl can be too wide as well as too narrow."], "on_the_method": {"known_error": "This sort of defect wasn't checked systematically, but donors' levels deeper than 0.1 eV were 0.3 eV from measured ones on average, and anion vacancies' 0.5 eV."}}, "run_times": {"this_property": ["Our DFT code, r²SCAN single point, 2 runs (12 atoms): 5 s (36 k-points) and 16 s (150 k-points) on 4 vCPUs.", "Our DFT code, HSE06 single point with band energies (12 atoms, 80 k-points, bands at 7 k-points): 3.2 min on 16 vCPUs (AMD EPYC).", "Our DFT code, HSE06 single point (12 atoms, 80 k-points): 78 s on 16 vCPUs (AMD EPYC).", "Our DFT code, r²SCAN single point with band energies (12 atoms, 80 k-points, bands at 4 k-points): 11 s on 4 vCPUs (AMD EPYC).", "Our DFT code, r²SCAN DFPT Γ-point phonons, permittivity and Born charges with their ground state (12 atoms, 5×5×5 k-mesh, 175-point k-mesh for the density and further k-points of its own for the field's response): 99 s on 16 vCPUs (AMD EPYC).", "pydefect, finite-size charge corrections, 11 runs: 2 to 3 s each on 4 vCPUs, summing to 26 s.", "Its runs, timed or not, include those on the perfect crystal, and the semilocal search for the defect's structures."]}}